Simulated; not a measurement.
{"formula": "C10H10AuCl5N2", "space_group": "Ibam", "property": "Mössbauer parameters", "of": {"nucleus": "197Au"}, "method": {"name": "r²SCAN+rVV10", "program": "dft", "known_error": "Those of linear gold(I) were 11 to 38% too small, and those of square-planar gold(III) up to 1.9 mm/s off, most of all where the measured one is near zero."}, "notes": ["Spin–orbit coupling is left out, which can move the gradients at and beside Au. In our tests it moved some heavy elements' by next to nothing, and Bi's in Bi₂Se₃ by over half."], "caution": "The crystal's structure or ground state is in some doubt; see the notes after the results.", "structure": {"cell": {"a": 7.552, "b": 12.916, "c": 14.613}, "sites": [["N", "8g", 0, 0.2325, 0.25], ["H", "8g", 0, 0.1511, 0.25], ["H", "16k", 0.1226, 0.2342, 0.1236], ["H", "16k", 0.1248, 0.4288, 0.1173], ["Au", "4c", 0, 0, 0], ["C", "8g", 0, 0.443, 0.25], ["C", "16k", 0.0694, 0.2821, 0.1778], ["C", "16k", 0.0689, 0.3888, 0.1755], ["Cl", "4a", 0, 0, 0.25], ["Cl", "8j", 0.1368, 0.8406, 0], ["Cl", "8j", 0.2303, 0.5828, 0]], "relaxed_in": "r²SCAN+rVV10", "starting_structure": "a measured one from the Crystallography Open Database"}, "values": {"sites": {"Au": {"isomer_shift_mm_per_s": null, "quadrupole_splitting_mm_per_s": -0.2, "Vzz_1e21_V_per_m2": -1.82, "asymmetry": 0.47, "Vzz_axis": "along c"}}}, "ground_state": {"method": "r²SCAN+rVV10", "program": "dft", "energy_above_hull_meV_per_atom": 183, "magnetic_order": "none"}, "notes_on_the_results": {"notes": ["The parameters are for atoms at rest. Velocities are for the γ ray of 77.3 keV. The splitting has the sign of eQVzz, for the ground level's tabulated quadrupole moment Q of +547 mb (Stone, IAEA, INDC(NDS)-0833, 2021).", "At Au the isomer shift comes out as +0.43 mm/s.", "By Löwdin's projections in the DFT code, Au's d orbitals hold 9.23 electrons, and dxy + dx²−y² − (dxz + dyz)/2 − dz² is −0.61, with z along the axis of Vzz. These counts move charge from anions to cations, so they compare only between sites with like neighbours, and to about 0.03 electron. A positive imbalance makes Vzz more positive, but uneven p orbitals, which aren't counted, often outweigh it.", "The isomer shift is against a source in Pt, from the density at the nucleus by a straight line that is fitted to the measured shifts of 12 sites. It misses those by nearly a fifth of their range, so the shift isn't given as a value.", "The remaining notes are on the crystal's structure and ground state.", "In our tests on crystals of molecules, so narrow a gap in r²SCAN+rVV10 was typically 25 to 40% narrower than HSE06's."]}, "run_times": {"this_property": ["r²SCAN+rVV10 single point with electric field gradients (56 atoms, 72 k-points): 97 s on 4 vCPUs (Intel Xeon).", "r²SCAN+rVV10 single point (56 atoms, 72 k-points): 19 s on 16 vCPUs (AMD EPYC).", "Together these used 12 vCPU-minutes."]}}